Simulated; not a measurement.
{"formula": "MnPd6Sb", "space_group": "P4/mmm", "property": "magnetic moments under pressure", "method": {"name": "r²SCAN, from cells of slightly less and more volume with the shape and atoms relaxed, at 0 K", "program": "dft", "known_error": "In our tests of r²SCAN on three strongly magnetic metals, the net moment's fall with pressure was within 12% of the measured one in two of them, but three times too small in YFe₂, and in 29 crystals whose d ln m/d ln V was 1 or more, another meta-GGA found no magnetic order in half, and typically differed by a factor of two in the rest."}, "notes": ["The values leave out spin–orbit coupling.", "The remaining notes are on the crystal's structure and ground state.", "r²SCAN can give a metal moments that are too large, or that the real one lacks, and can choose the wrong order."], "caution": "Some of these results are doubtful; see the notes after them.", "structure": {"cell": {"a": 5.571, "c": 4.005}, "sites": [["Mn", "1a", 0, 0, 0], ["Pd", "2f", 0, 0.5, 0], ["Pd", "4k", 0.247, 0.247, 0.5], ["Sb", "1c", 0.5, 0.5, 0]], "relaxed_in": "r²SCAN", "starting_structure": "a calculated one from the Alexandria database"}, "values": {"log_moment_slope_with_log_volume": 0.21, "hydrostatic_bulk_modulus_GPa": 163}, "ground_state": {"method": "r²SCAN", "program": "dft", "energy_above_hull_meV_per_atom": 8, "magnetic_order": "antiferromagnetic"}, "notes_on_the_results": {"notes": ["With 2% less and more volume (steps of 0.02 in ln V), and the shape and atoms relaxed, in the same magnetic order, the pressure changes by +3.43 and −3.09 GPa, which is a bulk modulus of 163 GPa. Each 1% of volume changes a by 0.32% and c by 0.36%.", "The integral of the spin density's size, which is 0.62 μB per atom, changes by −0.44% when squeezed and by +0.41% when stretched, so d ln m/d ln V is 0.21.", "Its elastic constants didn't settle whether the structure is mechanically stable, and these results are for it with its symmetry kept."]}, "run_times": {"this_property": ["r²SCAN relaxation in a fixed cell, 8 runs (16 atoms, 378 k-points, spin-polarised): from 42 s (2 steps) to 85 s (3 steps) on 16 vCPUs (AMD EPYC), summing to 7.1 min."]}}